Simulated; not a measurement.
{"formula": "BaSrTi2O6", "space_group": "I4mm", "property": "dielectric response", "method": {"name": "r²SCAN perturbation theory, at 0 K", "program": "dft", "known_error": "In our tests against measurements, in r²SCAN, electronic permittivities over 5, in transition metals' compounds, were typically 16% too high (12 crystals)."}, "notes": ["The indices and the reflectance, at normal incidence, hold well below the gap and above the vibrations, and the polarisability is by Clausius and Mossotti's relation. A single permittivity is a mean over directions, and the single index and the reflectance follow from the mean electronic permittivity. The principal indices are listed lowest first, and the birefringence is their spread.", "Tensors have x along a and y in the plane of a and b, and a Born tensor is that of the atom at its site's listed position, with a row for each direction of the field. An element's sites are numbered in the structure's order.", "The listed frequencies are harmonic, at Γ and transverse, with each degenerate set given once, and a negative one is imaginary. Stability away from Γ wasn't calculated.", "The remaining notes are on the crystal's structure and ground state.", "The gap in r²SCAN is typically 20 to 30% too narrow, by our tests."], "values": {"static_permittivity": null, "electronic_permittivity": 5.5, "ionic_permittivity": null, "refractive_index": 2.34, "principal_refractive_indices": [2.275, 2.379, 2.379], "birefringence": 0.104, "reflectance_below_the_gap": 0.162, "electronic_polarisability_Å3_per_formula_unit": 17.8, "static_permittivity_tensor": null, "electronic_permittivity_tensor": [[5.66, 0, 0], [0, 5.66, 0], [0, 0, 5.18]], "born_charges_e": [{"site": "Ba", "mean": 2.73, "tensor": [[2.71, 0, 0], [0, 2.71, 0], [0, 0, 2.78]]}, {"site": "Sr", "mean": 2.56, "tensor": [[2.53, 0, 0], [0, 2.53, 0], [0, 0, 2.6]]}, {"site": "Ti", "mean": 6.59, "tensor": [[6.87, 0, 0], [0, 6.98, 0], [0, 0, 5.94]]}, {"site": "O1", "mean": -2.9, "tensor": [[-1.85, 0, 0], [0, -2.06, 0], [0, 0, -4.81]]}, {"site": "O2", "mean": -3.17, "tensor": [[-3.8, 1.75, -0.07], [1.75, -3.8, -0.07], [-0.07, -0.07, -1.91]]}], "infrared_active_frequencies_cm-1": [-93, 111, 119, 132, 166, 172, 295, 296, 414, 435, 445, 498, 540], "permittivity_that_each_adds": null, "other_optical_frequencies_cm-1": [112, 291, 301, 418, 566, 803], "highest_polar_longitudinal_frequency_cm-1": 751}, "measured": ["Measured on Ba0.5Sr0.5TiO3 (alloy, Pm-3m): electronic permittivity 5.43 (298 K, square of refractive index, film deposited at 25% OMR, refractive index squared).", "Measured on Ba0.5Sr0.5TiO3 (alloy, Pm-3m): electronic permittivity 5.48 (298 K, square of refractive index, film deposited at 50% OMR, refractive index squared).", "Measured on Ba0.5Sr0.5TiO3 (alloy, Pm-3m): refractive index 2.37 (film, at 600 nm, 298 K).", "Measured on Ba0.5Sr0.5TiO3 (alloy, Pm-3m): refractive index 1.97 (film, at 800 nm)."], "structure": {"cell": {"a": 5.574, "c": 8.021}, "sites": [["Ba", "2a", 0, 0, 0], ["Sr", "2a", 0, 0, 0.4944], ["Ti", "4b", 0, 0.5, 0.2428], ["O", "4b", 0, 0.5, 0.0125], ["O", "8c", 0.2489, 0.2489, 0.2593]], "relaxed_in": "r²SCAN", "starting_structure": "an ordered model of a disordered alloy, made by putting other elements into a structure from the Materials Project or the Crystallography Open Database and relaxing it with the learned potential PET-OMat"}, "ground_state": {"method": "r²SCAN", "program": "dft", "energy_above_hull_meV_per_atom": 10, "magnetic_order": "none"}, "notes_on_the_results": {"notes": ["The static permittivity is too unsure to count as a result. A vibration at Γ is imaginary, at 93i cm⁻¹, so in r²SCAN the crystal would distort, unless zero-point motion or heat holds it. The ions' response holds only at a minimum. Moving the atoms along the vibration at 93i cm⁻¹ would lower the space group to Cm, or further, depending on how its components are combined. From the electrons and the real vibrations alone, the static permittivity would be 9.77 in the plane of a and b and 35.9 along c, with a mean of 18.5.", "The lowest optical vibration's kinetic energy is 59% O and 38% Ti, and the highest one's 98% O.", "By site, the lowest vibration's kinetic energy is 48% O2, 38% Ti and 11% O1."]}, "run_times": {"this_property": ["r²SCAN DFPT Γ-point phonons, permittivity and Born charges with their ground state (10 atoms, 5×5×5 k-mesh, 5×5×5 k-mesh for the density and further k-points of its own for the field's response): 17 s on 16 vCPUs (AMD EPYC)."]}}